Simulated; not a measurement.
{"formula": "C8H20N10Ni", "space_group": "P2_1/c", "property": "orbital make-up of the electronic states", "method": {"name": "r²SCAN+rVV10, with Löwdin's projections of the states", "program": "our DFT code", "known_error": "In our tests on 61 crystals, our DFT code and VASP agreed within 0.05 eV on a centre and 1 point on a share nine times in ten, but another choice of orbitals often changes a share by 10 to 60% of itself, and typically moves a centre by 0.1 eV, or by 0.3 for an early metal's d and 0.7 for a metal's p."}, "notes": ["Our DFT code projects the states on free atoms' orbitals, made orthogonal by Löwdin's method, and our own script averages over energy, so counts and shares are approximate.", "A shell's centre is the mean energy of the middle 80% of its filled states, over all its element's atoms, and its marks are the means around their 10% and 90% points. Its count includes its share of the bonds, so a formally empty shell has one too.", "Energies are from the valence-band top, and states are counted down to −12 eV. A shell may have gaps between its marks, so its centre is a mean and needn't be a level. Weight in a distant band can pull a mark far out, and the centre too.", "The shares of the highest filled and the lowest empty state are means over any states that are degenerate with them. Those within 0.3 eV can differ, since a flatter band nearby can outweigh that state.", "The rest of the states lies in shells that aren't named, such as most elements' outer s, or in no orbital, as between the atoms. Most metals' empty p shells aren't projected on, so their neighbours' counts and shares take in part of that weight.", "The remaining notes are on the crystal's structure and ground state.", "In a crystal of molecules, the gap in r²SCAN+rVV10 was typically 35 to 45% narrower than by G₀W₀ in our tests."], "caution": "Some of these results are doubtful; see the notes after them.", "values": {"filled_shells": {"Ni 3d": {"electrons_per_atom": 8.5, "centre_eV": -1.34, "lower_mark_eV": -4.7, "upper_mark_eV": -0.1}, "C 2p": {"electrons_per_atom": 2.5, "centre_eV": -6.84, "lower_mark_eV": -9.6, "upper_mark_eV": -4.7}, "N 2p": {"electrons_per_atom": 3.8, "centre_eV": -5.5, "lower_mark_eV": -9.9, "upper_mark_eV": -1.8}, "H 1s": {"electrons_per_atom": 0.6, "centre_eV": -7.17, "lower_mark_eV": -10.2, "upper_mark_eV": -4.1}}, "shares_within_0.3_eV_of_the_valence_band_top_percent": {"Ni 3d": 67, "N 2p": 30, "C 2p": 2, "the rest": 1}, "shares_within_0.3_eV_of_the_conduction_band_bottom_percent": {"Ni 3d": 54, "N 2p": 25, "C 2p": 3, "H 1s": 2, "the rest": 16}, "shares_of_the_highest_filled_state_percent": {"Ni 3d": 65, "N 2p": 32, "C 2p": 1, "the rest": 1}, "shares_of_the_lowest_empty_state_percent": {"Ni 3d": 54, "N 2p": 24, "C 2p": 3, "H 1s": 2, "the rest": 17}}, "structure": {"cell": {"a": 6.322, "b": 8.969, "c": 11, "beta": 98.18}, "sites": [["Ni", "2a", 0, 0, 0], ["C", "4e", 0.0353, 0.1079, 0.2457], ["C", "4e", 0.2634, 0.2266, 0.1284], ["C", "4e", 0.443, 0.6763, 0.9694], ["C", "4e", 0.4602, 0.6171, 0.7556], ["N", "4e", 0.0152, 0.594, 0.1374], ["N", "4e", 0.041, 0.5099, 0.3381], ["N", "4e", 0.1729, 0.2196, 0.2317], ["N", "4e", 0.2075, 0.1446, 0.029], ["N", "4e", 0.423, 0.1676, 0.6278], ["H", "4e", 0.0157, 0.1833, 0.4187], ["H", "4e", 0.1112, 0.0797, 0.8022], ["H", "4e", 0.1442, 0.5317, 0.1259], ["H", "4e", 0.2995, 0.1616, 0.9623], ["H", "4e", 0.3255, 0.5869, 0.955], ["H", "4e", 0.3411, 0.699, 0.7159], ["H", "4e", 0.3563, 0.717, 0.4678], ["H", "4e", 0.3777, 0.5145, 0.7724], ["H", "4e", 0.4319, 0.0934, 0.8102], ["H", "4e", 0.4629, 0.161, 0.4401]], "relaxed_in": "r²SCAN+rVV10", "starting_structure": "a measured one from the Crystallography Open Database"}, "ground_state": {"method": "r²SCAN+rVV10", "program": "our DFT code", "energy_above_hull_meV_per_atom": 80, "magnetic_order": "none"}, "notes_on_the_results": {"notes": ["What a shell has below the lowest energy that is counted, as in the 2s bands of N, O and F, is left out, so its count can be short. That limit may run through a band here, so the marks and centres of H 1s may depend on it."]}, "run_times": {"this_property": ["Our DFT code, r²SCAN+rVV10 single point with density of states (78 atoms, 36 k-points, 315-point k-mesh for the density of states): 2.2 min on 16 vCPUs (Intel Xeon)."]}}